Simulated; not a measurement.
{"formula": "BiIn2RuO8", "space_group": "Cmmm", "property": "Bader charges", "method": {"name": "r²SCAN, with Bader's analysis of the density", "program": "our DFT code", "known_error": "In our tests on over 100 crystals, our DFT code's and VASP's mean charges of an element differed by 0.01 e in the median, and by about 0.3 e at most, in perchlorates, where our DFT code's match a calculation with all the electrons."}, "notes": ["Sites are numbered by element in the order of the structure's list, and are given only where an element's atoms differ by 0.05 e or more.", "A Bader charge is not an oxidation state: in a salt it's usually smaller, and in an alloy it also counts how the atoms share the space.", "Our own script averages the atoms' charges, and gives any maximum of the density on a bond between two like atoms of a non-metal or metalloid to those atoms.", "The values leave out spin–orbit coupling.", "The remaining notes are on the crystal's structure and ground state.", "The magnetic orders were compared without spin–orbit coupling, which is strong on Ru, and can change which is lowest.", "r²SCAN can choose the wrong magnetic order, or give one to a crystal that really has none."], "caution": "The crystal's structure or ground state is in some doubt; see the notes after the results.", "values": {"mean_charges_e": {"Bi": 2.51, "In": 2.03, "Ru": 2.15, "O": -1.09}, "charges_of_unlike_sites_e": {"O1": -1.2, "O2": -1.03, "O3": -1.06}, "mean_basin_volumes_Å3": {"Bi": 13.7, "In": 11.5, "Ru": 10.0, "O": 13.1}}, "structure": {"cell": {"a": 6.729, "b": 6.881, "c": 6.532}, "sites": [["Bi", "2a", 0, 0, 0], ["In", "4l", 0, 0.5, 0.2555], ["Ru", "2d", 0, 0, 0.5], ["O", "4g", 0.3076, 0, 0], ["O", "4h", 0.2799, 0, 0.5], ["O", "8n", 0, 0.1855, 0.2711]], "relaxed_in": "r²SCAN", "starting_structure": "a calculated one from the Alexandria database"}, "ground_state": {"method": "r²SCAN", "program": "our DFT code", "energy_above_hull_meV_per_atom": 42, "magnetic_order": "antiferromagnetic"}, "notes_on_the_results": {"notes": ["The remaining notes are on the crystal's structure and ground state.", "Without a U, the gap in r²SCAN of a compound with moments on an open d shell can be several times too narrow."]}, "run_times": {"this_property": ["Our DFT code, r²SCAN single point with Bader charges (24 atoms, 288 k-points, spin-polarised): 86 s on 16 vCPUs (AMD EPYC)."]}}